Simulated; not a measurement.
{"series": "Cd on Zn's site in different crystals, at a charge of 0, as a scatterer of heat", "what_changes": "the host, in order of its own conductivity", "about": "These values are gathered from the members' own records, and the series may have further members that aren't given here. A pair of members is compared in the methods that have both. The methods disagree on it if two put it in opposite orders, each by more than any stated margin, and it's otherwise too close to tell if one is within that margin. Signs are counted likewise. A percentage is null where the mean size is within the margin. Agreement between methods doesn't show that they're right.", "quantities": [{"quantity": "the thermal resistivity that 1e20 defects per cm³ add at 300 K, in m K/kW", "methods_and_checks": ["Each value is from VASP's force constants in that method, our T-matrix for one defect, and phono3py's Boltzmann equation, with our own sum over the three lowest branches. HSE06 and PBEsol take part of their force constants from r²SCAN, so the three aren't independent. Scattering by free carriers is left out, and for dopants that give them the measured added resistivity is typically four times r²SCAN's. For other impurities r²SCAN's is typically off by a factor of 1.6, either way. Both missed our pass mark of 1.5. Defects nearly always lower the conductivity, so the tally of signs says little here."], "members": [{"member": "ZnTe", "r²SCAN": 13.1, "HSE06": 11.9, "PBEsol": 14.5}, {"member": "ZnO", "r²SCAN": 9.83, "HSE06": 8.2, "PBEsol": 9.8}], "agreement": {"all methods": {"on_each_member's_sign": {"agree": 2, "disagree": 0}, "on_each_pair's_order": {"agree": 1, "disagree": 0}}, "HSE06 against r²SCAN": {"on_each_member's_sign": {"agree": 2, "disagree": 0}, "on_each_pair's_order": {"agree": 1, "disagree": 0}, "mean_difference": -1.42, "mean_absolute_difference_as_percent_of_the_mean_size": 12.3, "mean_absolute_difference_in_changes_between_members_as_percent_of_their_mean_size": 13.1}, "PBEsol against r²SCAN": {"on_each_member's_sign": {"agree": 2, "disagree": 0}, "on_each_pair's_order": {"agree": 1, "disagree": 0}, "mean_difference": 0.685, "mean_absolute_difference_as_percent_of_the_mean_size": 6.2, "mean_absolute_difference_in_changes_between_members_as_percent_of_their_mean_size": 43.7}}}, {"quantity": "the fall in the conductivity, as a mean over directions, at 300 K with 1e20 defects per cm³, in per cent", "methods_and_checks": ["Each value is from VASP's force constants in that method, our T-matrix for one defect, and phono3py's Boltzmann equation, with our own sum over the three lowest branches. HSE06 and PBEsol take part of their force constants from r²SCAN, so the three aren't independent. Scattering by free carriers is left out, and for dopants that give them the measured added resistivity is typically four times r²SCAN's. For other impurities r²SCAN's is typically off by a factor of 1.6, either way. Both missed our pass mark of 1.5. Defects nearly always lower the conductivity, so the tally of signs says little here."], "members": [{"member": "ZnTe", "r²SCAN": 19.3, "HSE06": 17.2, "PBEsol": 23.8}, {"member": "ZnO", "r²SCAN": 31.0, "HSE06": 29.7, "PBEsol": 30.1}], "agreement": {"margin": 1.0, "all methods": {"on_each_member's_sign": {"agree": 2, "disagree": 0}, "on_each_pair's_order": {"agree": 1, "disagree": 0}}, "HSE06 against r²SCAN": {"on_each_member's_sign": {"agree": 2, "disagree": 0}, "on_each_pair's_order": {"agree": 1, "disagree": 0}, "mean_difference": -1.7, "mean_absolute_difference_as_percent_of_the_mean_size": 6.8, "mean_absolute_difference_in_changes_between_members_as_percent_of_their_mean_size": 6.8}, "PBEsol against r²SCAN": {"on_each_member's_sign": {"agree": 2, "disagree": 0}, "on_each_pair's_order": {"agree": 1, "disagree": 0}, "mean_difference": 1.8, "mean_absolute_difference_as_percent_of_the_mean_size": 10.7, "mean_absolute_difference_in_changes_between_members_as_percent_of_their_mean_size": 46.2}}}, {"quantity": "the guest's mean stiffness against being moved alone, as a change in per cent from that of the atom that it replaces", "methods_and_checks": ["Each value is from VASP's force constants in that method, our T-matrix for one defect, and phono3py's Boltzmann equation, with our own sum over the three lowest branches. HSE06 and PBEsol take part of their force constants from r²SCAN, so the three aren't independent. Scattering by free carriers is left out, and for dopants that give them the measured added resistivity is typically four times r²SCAN's. For other impurities r²SCAN's is typically off by a factor of 1.6, either way. Both missed our pass mark of 1.5."], "members": [{"member": "ZnTe", "r²SCAN": 5.0, "HSE06": 5.0, "PBEsol": 3.0}, {"member": "ZnO", "r²SCAN": 0.0, "HSE06": 3.0, "PBEsol": 2.0}], "agreement": {"margin": 2.0, "all methods": {"on_each_member's_sign": {"agree": 1, "disagree": 0, "too_close_to_tell": 1}, "on_each_pair's_order": {"agree": 0, "disagree": 0, "too_close_to_tell": 1}}, "HSE06 against r²SCAN": {"on_each_member's_sign": {"agree": 1, "disagree": 0, "too_close_to_tell": 1}, "on_each_pair's_order": {"agree": 0, "disagree": 0, "too_close_to_tell": 1}, "mean_difference": 1.5, "mean_absolute_difference_as_percent_of_the_mean_size": 60.0, "mean_absolute_difference_in_changes_between_members_as_percent_of_their_mean_size": 60.0}, "PBEsol against r²SCAN": {"on_each_member's_sign": {"agree": 1, "disagree": 0, "too_close_to_tell": 1}, "on_each_pair's_order": {"agree": 0, "disagree": 0, "too_close_to_tell": 1}, "mean_difference": 0.0, "mean_absolute_difference_as_percent_of_the_mean_size": 80.0, "mean_absolute_difference_in_changes_between_members_as_percent_of_their_mean_size": 80.0}}}]}